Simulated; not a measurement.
{"formula": "Sc2SbTe", "space_group": "R3m", "property": "plasma frequency and Fermi velocity", "method": {"name": "r²SCAN+rVV10", "program": "The DFT code and BoltzTraP2 26.3.1", "known_error": "In our tests on 28 metals, its plasma frequencies missed the measured ones by 13% in the median and were mostly too high, most of all in the magnets Fe and FeSn, at 1.7 and 2.6 times the measured."}, "notes": ["BoltzTraP2 interpolated the bands from 213 irreducible k-points. The sums over the Fermi surface are at 300 K, without spin–orbit coupling. The plasma frequency is Drude's, unscreened. All electrons are taken to have one mean free path λ, which isn't calculated. Correlations that make electrons heavier are left out."], "caution": "The crystal's structure or ground state is in some doubt; see the notes after the results.", "values": {"plasma_frequency_eV": 2.8, "rms_fermi_velocity_1e5_m_per_s": 3.12, "resistivity_times_mean_free_path_1e-16_ohm_m2": 20.9, "lowest_plasma_frequency_eV": 1.72, "highest_plasma_frequency_eV": 3.21, "resistivity_times_mean_free_path_along_best_axis_1e-16_ohm_m2": 16.4, "resistivity_times_mean_free_path_along_worst_axis_1e-16_ohm_m2": 46.7}, "structure": {"cell": {"a": 4.067, "c": 21.313}, "sites": [["Sc", "3a", 0, 0, 0], ["Sc", "3a", 0, 0, 0.1775], ["Sb", "3a", 0, 0, 0.5866], ["Te", "3a", 0, 0, 0.7569]], "relaxed_in": "r²SCAN+rVV10", "starting_structure": "a calculated one from the Alexandria database"}, "ground_state": {"method": "r²SCAN+rVV10", "program": "dft", "energy_above_hull_meV_per_atom": 92, "magnetic_order": "none"}, "notes_on_the_results": {"notes": ["The plasma frequency is 3.21 eV in the ab plane and 1.72 along c, with a root mean square of 2.80. On their own k-mesh, these sums have 0.78 states per eV and atom at the Fermi level.", "The resistivity times λ is 16.4 × 10⁻¹⁶ Ω m² in the ab plane and 46.7 along c, with a harmonic mean of 20.9.", "The remaining notes are on the crystal's structure and ground state.", "The crystal lies 92 meV per atom above another structure of this formula, one built by analogy with a form of Sc₂CTe, in space group P6_3/mmc."]}, "run_times": {"this_property": ["r²SCAN+rVV10 single point with band energies, 3 runs (4 atoms, 500 k-points): from 10 s (bands at 98 k-points) to 16 s (bands at 320 k-points) on 4 vCPUs (AMD EPYC), summing to 38 s.", "BoltzTraP2, band interpolation and Boltzmann transport, 2 runs (4 atoms, 2 bands): 3 s (98 irreducible k-points) and 3 s (213 irreducible k-points) on 4 vCPUs (AMD EPYC).", "Together these used 2.9 vCPU-minutes."]}}